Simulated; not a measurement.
{"property": "segregation of a dopant, solute or vacancy to a planar fault", "host": "Ru", "host_structure": "hcp", "fault": "I2 stacking fault on (0 0 0 1)", "guest": "Ni on a site of Ru", "series": ["Guests on sites of Ru at the I2 stacking fault on (0 0 0 1) in hcp Ru"], "definition": "A segregation energy is that of the cell with the guest at a site, less that with it at the reference, 11.8 Å from the fault's middle. A negative one means that the fault binds the guest.", "method": "r²SCAN, with plane waves and PAW, in a fixed periodic cell of 144 sites, in which the faults lie 26 Å apart and the guest 9.4 Å from its images. The learned potential PET-MAD, which knows no charge, relaxed 15 starts, with the guest or its neighbours pushed off each site. r²SCAN relaxed every atom, from each ideal site, keeping each start's symmetry. The plane waves faded out smoothly about a cutoff of 480 eV, with Gaussian smearing of 0.2 eV, and energies are taken to zero width. It was relaxed on 4×4×1 k-points, and its energy is on 7×7×2. The DFT code's search for lower electronic states ran on each final structure, on the coarser mesh, and included magnetic ones. PBEsol and RPBE repeated the main sites as single points on r²SCAN's structures, at 360 and 360 eV. The structures were scaled by 0.996 for PBEsol and 1.011 for RPBE, which brings the pure host to that functional's own volume. There is no spin–orbit coupling, and no vibration or temperature. Neighbours are listed out to 3.22 Å, or to 1.22 times the nearest one's distance if that is more.", "known_errors": "No segregation energy has been checked directly. The changes that they imply in an intrinsic fault's energy missed their check against four measured alloys of Cu and Ag, with 5 to 10% of solute: all fell, as measured, but the median error was 75% (8 mJ/m²), and the three of Cu fell too far. Wider or longer cells, or denser k-meshes, moved the energies of ten substitutional solutes in nonmagnetic elemental metals by 0.005 eV (5%) on average, and at most by 0.02. Larger cells weren't tried in compounds. A search with three times the starts and no symmetry changed one of 13 cases drawn at random, none of them an interstitial, by over 0.01 eV. That was Ni in TiN, by 0.06, which can leave its site in several directions. A metal's expansion is an estimate, corrected by the finer mesh's stress and a guessed stiffness, and can differ by 0.05 Å from its relaxed structure's.", "segregation_energy_on_the_site_nearest_the_fault's_middle_eV": {"r2SCAN": -0.217, "PBEsol": -0.207, "RPBE": -0.206}, "sites": [{"height_ang": -1.11, "segregation_energy_eV": {"r2SCAN": -0.217, "PBEsol": -0.207, "RPBE": -0.206}, "r2SCAN": {"without_the_guest": {"stacking": "cubic", "neighbours_ang": "3 Ru at 2.643, 6 Ru at 2.704, 3 Ru at 2.720", "bader_charge_e": -0.01}, "neighbours_ang": "1 Ru at 2.633, 2 Ru at 2.641, 2 Ru at 2.690, 3 Ru at 2.708, 4 Ru at 2.715", "move_off_the_site_ang": 0.02, "bader_charge_e": 0.02, "segregation_on_the_coarser_mesh_eV": -0.202}}, {"height_ang": -3.25, "segregation_energy_eV": {"r2SCAN": -0.03, "PBEsol": -0.032, "RPBE": -0.028}, "r2SCAN": {"without_the_guest": {"stacking": "hexagonal", "neighbours_ang": "3 Ru at 2.627, 3 Ru at 2.643, 6 Ru at 2.704", "bader_charge_e": 0.01}, "neighbours_ang": "3 Ru at 2.627, 1 Ru at 2.640, 2 Ru at 2.647, 6 Ru at 2.689", "move_off_the_site_ang": 0.01, "bader_charge_e": 0.02, "segregation_on_the_coarser_mesh_eV": -0.026}}, {"height_ang": -5.36, "segregation_energy_eV": {"r2SCAN": 0.032}, "r2SCAN": {"without_the_guest": {"stacking": "hexagonal", "neighbours_ang": "3 Ru at 2.627, 3 Ru at 2.648, 6 Ru at 2.704", "bader_charge_e": 0.0}, "neighbours_ang": "3 Ru at 2.617, 3 Ru at 2.631, 6 Ru at 2.696", "move_off_the_site_ang": 0.01, "bader_charge_e": 0.02, "segregation_on_the_coarser_mesh_eV": 0.03}}, {"height_ang": -9.63, "segregation_energy_eV": {"r2SCAN": -0.02}, "r2SCAN": {"without_the_guest": {"stacking": "hexagonal", "neighbours_ang": "6 Ru at 2.643, 6 Ru at 2.704", "bader_charge_e": 0.0}, "neighbours_ang": "6 Ru at 2.634, 6 Ru at 2.694", "move_off_the_site_ang": 0.0, "bader_charge_e": 0.02, "segregation_on_the_coarser_mesh_eV": -0.025}}, {"height_ang": -11.76, "role": "the reference", "stands_at_eV": 0.0, "r2SCAN": {"without_the_guest": {"stacking": "hexagonal", "neighbours_ang": "6 Ru at 2.641, 6 Ru at 2.704", "bader_charge_e": 0.0}, "neighbours_ang": "3 Ru at 2.629, 3 Ru at 2.631, 6 Ru at 2.695", "move_off_the_site_ang": 0.0, "bader_charge_e": 0.02}}], "change_in_the_fault's_energy_for_each_percent_of_those_sites_mJ_per_m2": {"about": "It's an estimate for dilute guests spread at random, with no segregation. One part sums the energies on the 6 atomic planes of Ru nearest the fault, and is uncertain by about 3.0, from the reference alone. The other is from the fault's own stress, as each per cent changes the lattice by −0.058%, taken as alike along all axes.", "r2SCAN": -12.9, "its_parts": {"from_the_sites": -10.9}}, "relaxation_volume_at_the_reference_from_the_cell's_pressure_r2SCAN_ang3": -2.3, "clean_fault_r2SCAN": {"energy_mJ_per_m2": 661, "expansion_along_the_normal_ang": 0.08, "volume_for_each_site_ang3": 13.54}, "perfect_crystal_r2SCAN": {"space_group": "P6_3/mmc (194)", "unstrained_cell_to_which_the_indices_refer": {"a_ang": 2.704, "b_ang": 2.704, "c_ang": 4.263, "alpha": 90.0, "beta": 90.0, "gamma": 120.0}, "bulk_modulus_at_fixed_shape_and_sites_GPa": 338}, "structures_r2SCAN": {"about": "The atoms are those nearest the guest, in Å from it, with z along the fault's normal.", "cell_ang": [[8.113, -4.684, 0.0], [0.0, 9.368, 0.0], [-1.352, -0.781, 25.654]], "at_a_height_of_-1.11_ang": ["Ni 0.000 0.000 0.000", "Ru -1.328 -0.767 -2.140", "Ru 0.009 1.548 -2.139", "Ru 1.345 -0.766 -2.139", "Ru 0.016 -1.554 2.196", "Ru -1.338 0.790 2.196", "Ru 1.370 0.791 2.196", "Ru 1.348 2.350 -0.017", "Ru 2.709 -0.007 -0.017", "Ru 1.360 -2.347 -0.018", "Ru -1.353 2.351 -0.018", "Ru -1.364 -2.349 -0.018", "Ru -2.716 -0.007 -0.018", "Ru 0.009 -3.111 -2.147", "Ru -2.690 1.563 -2.147", "Ru 2.709 1.564 -2.148", "Ru -2.680 -1.548 2.203", "Ru 2.716 -1.548 2.201", "Ru 0.018 3.126 2.201", "Ru 0.007 0.004 -4.262", "Ru -1.343 -0.775 4.335", "Ru 0.006 1.562 4.334", "Ru 1.356 -0.776 4.334", "Ru -1.344 3.909 -2.154", "Ru 2.714 -3.118 -2.154", "Ru 4.067 -0.775 -2.154", "Ru 1.362 3.910 -2.154", "Ru -1.335 -3.891 2.210", "Ru -4.037 0.789 2.210", "Ru -0.003 4.680 -0.019"], "at_the_reference": ["Ni 0.000 0.000 0.000", "Ru 1.333 0.770 -2.128", "Ru -0.005 -1.545 -2.128", "Ru -1.341 0.769 -2.128", "Ru 1.336 0.771 2.131", "Ru -0.001 -1.543 2.131", "Ru -1.337 0.771 2.131", "Ru -1.348 -2.333 0.001", "Ru -2.694 -0.001 0.001", "Ru 1.347 2.335 0.001", "Ru 2.695 -0.001 0.001", "Ru 1.349 -2.334 0.001", "Ru -1.347 2.335 0.001", "Ru 2.697 -1.563 -2.123", "Ru -0.005 3.117 -2.123", "Ru 2.702 -1.561 2.125", "Ru -0.001 3.120 2.125", "Ru -2.703 -1.561 2.125", "Ru -2.707 -1.563 -2.123", "Ru -0.003 -0.002 -4.253", "Ru 0.002 0.001 4.259", "Ru 2.701 3.122 -2.125", "Ru 4.054 0.778 -2.125", "Ru 1.352 -3.905 2.127", "Ru 1.348 -3.908 -2.124", "Ru -2.706 3.124 2.127", "Ru -2.710 3.122 -2.124", "Ru -1.353 -3.905 2.128", "Ru -4.059 0.781 2.128", "Ru -4.056 -2.342 0.001"]}, "run_times": ["r²SCAN relaxation of the perfect crystal, in the DFT code (2 atoms): 19 s on 8 vCPUs (AMD EPYC).", "r²SCAN relaxation of a fault, with single points of it and of the perfect crystal, in the DFT code (12 atoms): 246 s on 16 vCPUs (AMD EPYC).", "a search of a guest's sites and forms on the learned potential PET-MAD (144 atoms): 40 s on 16 vCPUs (Intel Xeon).", "r²SCAN runs of the wide cell without a guest, in the DFT code, 2 runs (144 atoms): 126 to 395 s each on 16 vCPUs (AMD EPYC).", "r²SCAN relaxation and single point of a guest at one site, in the DFT code, 5 runs (144 atoms): 2,430 to 3,093 s each on 16 vCPUs (AMD EPYC).", "PBEsol search for the perfect crystal's volume, in the DFT code (2 atoms): 7 s on 8 vCPUs (AMD EPYC).", "PBEsol single points on r²SCAN's structures, in the DFT code, 3 runs (144 atoms): 827 to 931 s each on 16 vCPUs (AMD EPYC).", "RPBE search for the perfect crystal's volume, in the DFT code (2 atoms): 9 s on 8 vCPUs (AMD EPYC).", "RPBE single points on r²SCAN's structures, in the DFT code, 3 runs (144 atoms): 943 to 978 s each on 16 vCPUs (AMD EPYC)."]}